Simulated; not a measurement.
{"formula": "Bi3SeS3", "space_group": "P2_1/m", "property": "surface energy and work function", "of": {"face": "(1 0 0)", "termination": "Bi, with 2 S at 0.11 Å beneath it as cut"}, "method": {"name": "r²SCAN+rVV10 on a slab", "program": "dft", "known_error": "In our r²SCAN tests, work functions were 0.2 eV too low on average and up to 0.7 (37 faces of 16 crystals), and five elements' mean surface energies within 21% of measurement; compounds' are untested."}, "notes": ["The surface stress is rough: in our test on one face of a metal, it went from 0.8 to 1.9 N/m with the mesh and the thickness.", "The cut breaks 9.1 Bi–S (2.88 Å) bonds per nm², for the two new faces together.", "The slab is bare and stoichiometric. A learned potential (PET-OMat) chose its cut and starting positions, from which r²SCAN+rVV10 relaxed it. A reconstruction may have been missed, and no other thickness was tried.", "The values leave out spin–orbit coupling."], "caution": "Some of these results are doubtful; see the notes after them.", "structure": {"cell": {"a": 8.922, "b": 3.893, "c": 11.351, "beta": 89.04}, "sites": [["Bi", "2e", 0.114, 0.25, 0.1417], ["Bi", "2e", 0.6402, 0.25, 0.1425], ["Bi", "2e", 0.6557, 0.25, 0.6092], ["Se", "2e", 0.6222, 0.25, 0.8742], ["S", "2e", 0.1235, 0.25, 0.8714], ["S", "2e", 0.1296, 0.25, 0.3771], ["S", "2e", 0.5877, 0.25, 0.3742]], "relaxed_in": "r²SCAN+rVV10", "starting_structure": "a calculated one from the Alexandria database", "slab": {"atoms": 56, "thickness_A": 17.8, "surface_cell": {"a": 7.79, "b": 11.35, "gamma": 90.0}}}, "values": {"surface_energy_J_per_m2": 0.19, "work_function_eV": 4.41, "tensile_surface_stress_averaged_over_directions_N_per_m": -0.5, "outer_atoms_move_out_from_slab_middle_A": {"Bi": 0.1}}, "ground_state": {"method": "r²SCAN+rVV10", "program": "dft", "energy_above_hull_meV_per_atom": 123, "magnetic_order": "none"}, "notes_on_the_results": {"notes": ["Relaxing doubles the face's cell.", "The atoms of so soft a crystal can stay where the learned potential left them, with forces under the limit, so the outer atoms' moves are unsure.", "The remaining notes are on the crystal's structure and ground state.", "Started from a learned potential's guess instead, DFT relaxes the crystal into another form, with space group P2_1/m and 26.60 Å³ per atom, which is 33 meV per atom lower, and which the energy above the hull doesn't count.", "Spin–orbit coupling takes the ground state's density of states at the Fermi level from 0.27 to 0.33 per eV per atom."]}, "run_times": {"this_property": ["The learned potential PET-OMat, first guess at the structure, which DFT may not use (14 atoms): 14 s on 4 vCPUs (AMD EPYC).", "The learned potential PET-OMat, screening and relaxations of candidate slabs, 3 runs (at most 112 atoms): from 42 s (1 face) to 7.2 min (15 faces) on 16 vCPUs (AMD EPYC), summing to 9.1 min.", "r²SCAN+rVV10 relaxation in a fixed cell, 3 runs (cell with vacuum): from 27 s (14 atoms, 50 k-points, 9 steps) to 2.4 min (56 atoms, 20 k-points, 8 steps) on 16 vCPUs (AMD EPYC), summing to 3.5 min.", "r²SCAN+rVV10 relaxation in a fixed cell (56 atoms, 15 k-points, cell with vacuum, 18 steps): 20 s on one H100 GPU.", "r²SCAN+rVV10 single point, 7 runs: from 14 s (14 atoms, 98 k-points, cell with vacuum) to 5.5 min (56 atoms, 28 k-points, cell with vacuum) on 16 vCPUs, summing to 11 min.", "r²SCAN+rVV10 single point with band energies (56 atoms, 28 k-points, bands at 17 k-points, cell with vacuum): 4.2 min on 16 vCPUs (AMD EPYC).", "Together these used 7.4 vCPU-hours and 20 s of an H100.", "These runs were for 4 cuts of its faces together."]}}